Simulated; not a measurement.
{"formula": "MnZn8", "space_group": "I4/mmm", "property": "orbital make-up of the electronic states", "method": {"name": "r²SCAN, with Löwdin's projections of the states", "program": "our DFT code", "known_error": "In our tests on 61 crystals, our DFT code and VASP agreed within 0.05 eV on a centre and 1 point on a share nine times in ten, but another choice of orbitals often changes a share by 10 to 60% of itself, and typically moves a centre by 0.1 eV, or by 0.3 for an early metal's d and 0.7 for a metal's p."}, "notes": ["Our DFT code projects the states on free atoms' orbitals, made orthogonal by Löwdin's method, and our own script averages over energy, so counts and shares are approximate.", "A shell's centre is the mean energy of the middle 80% of its filled states, over all its element's atoms, and its marks are the means around their 10% and 90% points. Its count includes its share of the bonds, so a formally empty shell has one too.", "In our tests against measurement (in arXiv:1505.05245 and arXiv:2007.11150), r²SCAN put the d states of Zn and Cd 1.6 to 3.2 eV too high.", "Energies are from the Fermi level, and states are counted down to −12 eV, or −17 for Zn 3d. A shell may have gaps between its marks, so its centre is a mean and needn't be a level. Weight in a distant band can pull a mark far out, and the centre too.", "Densities of states are of both spins, and are converged to about 5%, except beside narrow peaks and in dips. Those at the Fermi level are averaged over about 0.1 eV, so beside a steep edge they take in its tail.", "The remaining notes are on the crystal's structure and ground state.", "r²SCAN can give a metal moments that are too large, or that the real one lacks, and can choose the wrong order."], "caution": "Some of these results are doubtful; see the notes after them.", "values": {"filled_shells": {"Mn 3d": {"electrons_per_atom": 5.9, "centre_eV": -2.97, "lower_mark_eV": -4.5, "upper_mark_eV": -1.0}, "Zn 3d": {"electrons_per_atom": 10.0, "centre_eV": -7.94, "lower_mark_eV": -8.6, "upper_mark_eV": -7.4}}, "states_at_the_fermi_level_per_eV_per_atom": 0.29, "mean_states_per_eV_per_atom_in_ranges_from_the_fermi_level": {"−1.5 to 0 eV": 0.31, "−0.3 to 0 eV": 0.31, "0 to 0.3 eV": 0.29, "0 to 1.5 eV": 0.35}, "shares_at_the_fermi_level_percent": {"Mn 3d": 25, "Zn 3d": 2, "the rest": 73}, "states_at_the_fermi_level_per_eV_per_atom_of_its_element": {"Mn 3d": 0.65, "Zn 3d": 0.008}}, "structure": {"cell": {"a": 8.109, "c": 3.85}, "sites": [["Mn", "2a", 0, 0, 0], ["Zn", "8h", 0.3327, 0.3327, 0], ["Zn", "8i", 0.3345, 0, 0]], "relaxed_in": "r²SCAN", "starting_structure": "a calculated one from the Alexandria database"}, "ground_state": {"method": "r²SCAN", "program": "our DFT code", "energy_above_hull_meV_per_atom": 24, "magnetic_order": "antiferromagnetic"}, "notes_on_the_results": {"notes": ["Within 1.5 eV of the Fermi level the density of states, per eV and atom and averaged over about 0.1 eV, is highest (0.46) at the upper end of that range. Within 1.5 eV of the Fermi level it is lowest (0.28) at +0.10 eV.", "The rest of the states lies in shells that aren't named, such as most elements' outer s, or in no orbital, as between the atoms. At the Fermi level it is so large that the named shells are a poor description. Most metals' empty p shells aren't projected on, so their neighbours' counts and shares take in part of that weight.", "The remaining notes are on the crystal's structure and ground state.", "A non-collinear magnetic order, of which none was calculated, is likely to be lower.", "In its magnetic order, a distortion strains the crystal by up to 0.7% and shifts atoms by up to 0.01 Å, which is averaged out in the structure that is given."]}, "run_times": {"this_property": ["Our DFT code, r²SCAN single point with density of states (36 atoms, 108 k-points, 605-point k-mesh for the density of states, spin-polarised): 7.9 min on 16 vCPUs (AMD EPYC)."]}}